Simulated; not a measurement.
{"formula": "C4H18Cl4MnN8O4", "space_group": "P2_1/c", "property": "relaxed structure and formation energy", "method": {"name": "r²SCAN+rVV10", "program": "dft", "known_error": "On molecular and organic crystals with hydrogen in our tests, none with a Hubbard U, it put 14 formation energies 0.1 eV per atom below their measured enthalpies, and made volumes 5% too small, on average. Its competing phases and elements may have used any of our builds. Put on one zero, their energies agreed within 0.13 meV per atom in nine of ten, but about one magnetic run in fifty ended in another state."}, "notes": ["The hull is built from a list of measured and predicted phases of these elements, in the same method. Most of those were relaxed by a learned potential and then loosely by DFT, which in a few left the potential's cell as it was.", "In our tests the cohesive energies of 22 transition metals missed by 0.4 eV per atom on average, and a compound carries its elements' errors in proportion.", "The formation energy leaves out zero-point energy, which matters with so much hydrogen, and in our tests those of compounds rich in N–H bonds lay 0.06 to 0.19 eV per atom below their measured enthalpies.", "The cohesive energy is relative to free atoms, and not to free molecules.", "An organic compound can lie far above the hull and still keep, since its bonds change only over high barriers.", "The groups are judged by their atoms' distances, and leave out bonds to metals.", "A label such as C1 counts that element's sites, in the structure's order.", "Our list of phases has no other structure of this formula, so none was compared.", "Without a U, the gap in r²SCAN+rVV10 of a compound with moments on an open d shell can be several times too narrow.", "r²SCAN+rVV10 can choose the wrong magnetic order, or give one to a crystal that really has none."], "caution": "Some of these results are doubtful; see the notes after them.", "values": {"formation_energy_eV_per_atom": -0.711, "energy_above_hull_meV_per_atom": 44, "cohesive_energy_eV_per_atom": 4.08, "band_gap_eV": 3.29, "gap_is_direct": false, "least_direct_gap_eV": 3.34, "density_g_per_cm3": 1.84, "volume_Å3_per_atom": 10.16, "magnetic_order": "ferromagnetic", "kind_of_order_is_decided_in_this_method": false, "net_moment_μB_per_formula_unit": 5.0, "covalent_groups_of_non_metals_per_formula_unit": {"C2H7N4O": 2, "H2O": 2}, "dimensions_of_bonding": 0, "is_polar": false, "nearest_neighbours_Å": {"O–H": 0.98, "N–H": 1.01, "C–O": 1.24, "C–N": 1.32, "H–Cl": 2.14, "Mn–O": 2.18}, "neighbours": {"Mn": "2 O at 2.18 Å (180° apart) and 4 Cl (2 at 2.51 and 2 at 2.54 Å) [MnO₂Cl₄ octahedron, angles 85 to 95°]", "C1": "1 O at 1.24 Å and 2 N at 1.33 and 1.39 Å", "C2": "3 N (1 at 1.32, 1 at 1.33 and 1 at 1.36 Å)", "O1": "2 H at 0.98 and 1.00 Å (103° apart) and 1 Mn at 2.18 Å", "O2": "1 C at 1.24 Å", "N1, N3 and N4": "2 H at 1.01 to 1.02 Å (118 to 122° apart) and 1 C at 1.32 to 1.33 Å", "N2": "1 H at 1.02 Å and 2 C at 1.36 and 1.39 Å (C–N–C 126°)", "H1, H4, H5, H6 and H8": "1 N at 1.01 to 1.02 Å, facing 1 Cl at 2.26 to 2.42 Å (N–H···Cl 138 to 165°)", "H2 and H7": "1 N at 1.01 to 1.02 Å, facing 1 O at 1.87 to 1.92 Å (N–H···O 127 to 170°)", "H3": "1 O at 1.00 Å, facing 1 O at 1.61 Å (O–H···O 172°)", "H9": "1 O at 0.98 Å, facing 1 Cl at 2.14 Å (O–H···Cl 156°)", "Cl1": "2 H at 2.39 and 2.41 Å (bonded to other atoms) and 1 Mn at 2.51 Å", "Cl2": "1 H at 2.14 Å (bonded to another atom) and 1 Mn at 2.54 Å"}, "lowest_mixture_of_other_formulas": [{"formula": "NH4Cl", "space_group": "P-43m", "share_of_atoms": 0.615, "formation_energy_eV_per_atom": -0.706, "structure_is_from": "the Materials Project"}, {"formula": "MnCO3", "space_group": "R-3c", "share_of_atoms": 0.128, "formation_energy_eV_per_atom": -1.782, "structure_is_from": "the Materials Project"}, {"formula": "N2", "space_group": "P4_2/mnm", "share_of_atoms": 0.09, "formation_energy_eV_per_atom": -0.047, "structure_is_from": "the Materials Project"}, {"formula": "C", "share_of_atoms": 0.067}, {"formula": "NH4HCO3", "space_group": "Pccn", "share_of_atoms": 0.064, "formation_energy_eV_per_atom": -0.965, "structure_is_from": "the Materials Project"}, {"formula": "NH4CH2O2N", "space_group": "Ibam", "share_of_atoms": 0.035, "formation_energy_eV_per_atom": -0.731, "structure_is_from": "the Materials Project"}], "energy_above_that_mixture_meV_per_atom": 44}, "measured": ["Measured at an unlisted temperature: a = 6.411 Å, b = 11.404 Å, c = 11.838 Å and β = 108.11° (Bremner and Harrison, Acta Crystallographica E, 2003; COD 2202432). The relaxed volume is 3.7% smaller. In the measured cell, the relaxed fractional coordinates put every atom but H within 0.08 Å of its measured place, and every H within 0.27 Å. A measured place of H is often rough, above all where it was found with X-rays, which hardly see H and put it too near the atom that it is bonded to.", "Measured: volume 10.54 Å³/atom (293 K, diffraction)."], "structure": {"cell": {"a": 6.278, "b": 11.346, "c": 11.72, "beta": 108.38}, "sites": [["Mn", "2a", 0, 0, 0], ["C", "4e", 0.2213, 0.124, 0.6468], ["C", "4e", 0.2436, 0.5898, 0.1234], ["O", "4e", 0.2113, 0.1384, 0.9652], ["O", "4e", 0.254, 0.1478, 0.55], ["N", "4e", 0.2, 0.2036, 0.7256], ["N", "4e", 0.2011, 0.0079, 0.6797], ["N", "4e", 0.2307, 0.6926, 0.1744], ["N", "4e", 0.2914, 0.5826, 0.0219], ["H", "4e", 0.1365, 0.5061, 0.2482], ["H", "4e", 0.1848, 0.1794, 0.8065], ["H", "4e", 0.2161, 0.2192, 0.9995], ["H", "4e", 0.209, 0.2091, 0.2081], ["H", "4e", 0.2266, 0.6946, 0.2604], ["H", "4e", 0.2612, 0.7317, 0.6363], ["H", "4e", 0.2885, 0.5026, 0.9831], ["H", "4e", 0.3214, 0.6575, 0.9825], ["H", "4e", 0.3695, 0.1146, 0.9925], ["Cl", "4e", 0.2238, 0.5016, 0.7193], ["Cl", "4e", 0.275, 0.6402, 0.4524]], "relaxed_in": "r²SCAN+rVV10", "before_relaxation": {"source": "a measured one from the Crystallography Open Database", "space_group": "P2_1/c", "cell": {"a": 6.411, "b": 11.404, "c": 11.838, "beta": 108.11}, "sites": [["Mn", "2a", 0, 0, 0], ["C", "4e", 0.2264, 0.122, 0.6491], ["C", "4e", 0.2512, 0.5897, 0.1261], ["O", "4e", 0.2161, 0.1376, 0.9693], ["O", "4e", 0.2568, 0.1458, 0.5545], ["N", "4e", 0.2024, 0.2002, 0.726], ["N", "4e", 0.213, 0.0069, 0.6832], ["N", "4e", 0.243, 0.6914, 0.1768], ["N", "4e", 0.2901, 0.5825, 0.0248], ["H", "4e", 0.1769, 0.5044, 0.2465], ["H", "4e", 0.1816, 0.1777, 0.791], ["H", "4e", 0.2077, 0.2023, 0.9907], ["H", "4e", 0.2078, 0.2262, 0.2113], ["H", "4e", 0.2171, 0.6942, 0.2438], ["H", "4e", 0.2637, 0.7448, 0.643], ["H", "4e", 0.2948, 0.515, 0.9932], ["H", "4e", 0.3113, 0.6452, 0.9895], ["H", "4e", 0.3545, 0.1191, 0.9955], ["Cl", "4e", 0.2124, 0.5038, 0.7167], ["Cl", "4e", 0.2716, 0.6402, 0.4525]]}}, "notes_on_the_results": {"notes": ["DFT reaches this structure both by itself and after a learned potential has taken the relaxation's first steps. No distortion of lower symmetry was looked for, except any that an order of spins or orbitals brings, so the crystal may be unstable against one.", "Another state ties with parallel spins, which are shown by convention.", "The lowest orders that were compared lie within 1 meV per magnetic atom of each other, so in this method the crystal would order only below about 10 K, if at all, unless other pairs of spins couple more strongly.", "Through its 2 O and 4 Cl, Mn shares no corner. Through its 1 O and 2 N, C1 shares a corner with 1 C (C–N–C 126°). Through its 3 N, C2 shares a corner with 1 C (C–N–C 126°).", "The strongest bonds, judged by their lengths, form separate C₂H₇ON₄ and MnO₂H₄Cl₄ groups, and the shortest contact between those is O–H at 1.61 Å. Between atoms other than H it is O–O at 2.60 Å.", "The formation energy is relative to antiferromagnetic δ-Mn (lower in r²SCAN+rVV10 than its usual form), graphite, O₂ molecules, N₂ molecules, H₂ molecules and Cl₂ molecules.", "The relaxed crystal is itself among the listed phases, one from the Materials Project, and the Materials Project or the COD lists a sample in its space group.", "The magnetic order is undecided, since the lowest states are too close to rank with confidence.", "The gap depends on the order: in r²SCAN+rVV10 and on the same k-points, another state, with opposed spins and no net moment, has a gap that is 0.05 eV wider.", "The band gap runs from the top of the valence bands at the zone-boundary point k = (0.5, 0, 0) in the majority spin to the bottom of the conduction bands at Γ in the other. The least direct gap within one spin lies at a point near k = (0.35, 0.04, −0.46). Here k is in the reciprocal axes of the conventional cell."]}, "run_times": {"relaxation_and_ground_state": ["The learned potential PET-OMat, first guess at the structure, which DFT may not use (78 atoms): 28 s on 4 vCPUs (Intel Xeon).", "r²SCAN+rVV10 single point, 4 runs (78 atoms, 12 k-points, spin-polarised): from 26 s to 66 s (both of those: light settings) on 4 vCPUs, summing to 2.8 min.", "r²SCAN+rVV10 single point, 4 runs (spin-polarised, light settings): from 3 s (78 atoms, 12 k-points) to 4 s (156 atoms, 6 k-points) on one H100 GPU, summing to 14 s.", "r²SCAN+rVV10 single point, 3 runs (156 atoms, 6 k-points, spin-polarised, light settings): 17 to 26 s each on 16 vCPUs (AMD EPYC), summing to 69 s.", "r²SCAN+rVV10 relaxation, 3 runs (78 atoms, spin-polarised): from 53 s (12 k-points, 8 steps) to 67 s (48 k-points, 2 steps) on 16 vCPUs, summing to 3.1 min.", "r²SCAN+rVV10 relaxation (156 atoms, 24 k-points, spin-polarised, 2 steps): 5 s on one H100 GPU.", "r²SCAN+rVV10 single point with band energies, 2 runs (78 atoms, 48 k-points, spin-polarised): 5 s (bands at 35 k-points) and 6 s (bands at 63 k-points) on one H100 GPU.", "r²SCAN+rVV10 single point with band energies (78 atoms, 48 k-points, bands at 15 k-points, spin-polarised): 46 s on 16 vCPUs (AMD EPYC).", "Together these used 94 vCPU-minutes and 30 s of an H100."]}}